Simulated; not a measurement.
{"formula": "LaGe", "space_group": "Cmcm", "property": "surface energy and work function", "of": {"face": "(0 1 0)", "termination": "La, with 2 Ge at 1.76 Å beneath it as cut"}, "method": {"name": "r²SCAN on a slab", "program": "dft", "known_error": "In our r²SCAN tests, work functions were 0.2 eV too low on average and up to 0.7 (37 faces of 16 crystals), and five elements' mean surface energies within 21% of measurement; compounds' are untested."}, "notes": ["The surface stress is rough: in our test on one face of a metal, it went from 0.8 to 1.9 N/m with the mesh and the thickness.", "The cut breaks 12.9 La–Ge (3.19 Å) and 12.9 La–La (3.90 Å) bonds per nm², for the two new faces together.", "The slab is bare and stoichiometric. A learned potential (PET-OMat) chose its cut and starting positions, from which r²SCAN relaxed it. A reconstruction may have been missed, and no other thickness was tried."], "structure": {"cell": {"a": 4.582, "b": 13.888, "c": 6.773}, "sites": [["La", "4c", 0, 0.0465, 0.25], ["La", "4c", 0, 0.7736, 0.25], ["Ge", "8f", 0, 0.4005, 0.0566]], "relaxed_in": "r²SCAN", "starting_structure": "a measured one from the Crystallography Open Database", "slab": {"atoms": 16, "thickness_A": 13.9, "surface_cell": {"a": 4.58, "b": 6.77, "gamma": 90.0}}}, "values": {"surface_energy_J_per_m2": 0.93, "work_function_eV": 1.99, "tensile_surface_stress_averaged_over_directions_N_per_m": 0.1, "outer_atoms_move_out_from_slab_middle_A": {"La": -0.33}}, "ground_state": {"method": "r²SCAN", "program": "dft", "energy_above_hull_meV_per_atom": 0, "magnetic_order": "none"}, "run_times": {"this_property": ["The learned potential PET-OMat, first guess at the structure, which DFT may not use (8 atoms): 12 s on 4 vCPUs (AMD EPYC).", "The learned potential PET-OMat, screening and relaxations of candidate slabs, 3 runs (at most 112 atoms): from 25 s (1 face) to 2.7 min (13 faces) on 16 vCPUs, summing to 3.6 min.", "r²SCAN relaxation in a fixed cell, 3 runs (cell with vacuum): from 28 s (16 atoms, 48 k-points, 5 steps) to 88 s (40 atoms, 18 k-points, 7 steps) on 16 vCPUs (AMD EPYC), summing to 3.0 min.", "r²SCAN single point, 6 runs: from 28 s (8 atoms, 960 k-points) to 84 s (40 atoms, 32 k-points, cell with vacuum) on 16 vCPUs (AMD EPYC), summing to 4.8 min.", "Together these used 3.0 vCPU-hours.", "These runs were for 3 cuts of its faces together."]}}